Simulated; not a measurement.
{"property": "hyperfine couplings of a paramagnetic defect, as ESR and ENDOR would see them", "host": "wurtzite GaN", "formula": "GaN", "defect": "In on a site of Ga next to an interstitial F", "symbol": "In_Ga–F_i", "charge": 0, "spin_S": "1/2", "method": "Every coupling is calculated by DFT, and not measured, in the plane-wave PAW program VASP 6.6.1 (a patched build), with the tensors as in Szász, Hornos, Marsman and Gali (Phys. Rev. B 88, 075202). Each is under its method's name: the screened hybrid HSE06; DD-PBE0, an unscreened hybrid with a share of 1/ε∞ = 0.184 of exact exchange (with ε∞ from r²SCAN in our DFT code); the meta-GGA r²SCAN; or the GGA PBEsol. With less exact exchange a trapped carrier tends to spread further. The cell has 156 sites, on r²SCAN's lattice from our DFT code, with the Γ point alone, a cutoff of 405 eV and the PAW files F, Ga_d_GW, In_d and N. The starting structure and the spin came from an earlier search over sites, shapes and spins, in r²SCAN and HSE06 in our DFT code. HSE06 relaxed it at that spin, aiming at forces under 0.05 eV/Å. Each method was then made self-consistent at that one structure and spin, from HSE06's orbitals. To show the one k-point's error, which is probably smaller in the hybrids, PBEsol was also run on a 2×2×2 Monkhorst–Pack mesh. The contact term includes VASP's perturbative term for the core's polarisation at F and N, which VASP finds with a GGA's potential in every method. It leaves out the frozen core's polarisation at Ga and In. The calculation is scalar-relativistic, with no spin–orbit coupling, and so has no g shift and no orbital term. It has no vibrations either. Nuclear spins, moments and abundances are from EasySpin's table, after Stone (IAEA INDC(NDS)-0658 and 0650).", "lab_check": "For nuclei other than transition-metal guests' own, the method passed its check against 73 measured couplings of 45 centres: HSE06's median error in a coupling's size was 7%, with 65 within 30%. DD-PBE0's was 7%, r²SCAN's 10% and PBEsol's 19%. HSE06's median error in 16 measured quadrupole couplings' sizes was 8%, and 58 of 71 centres had the point group of their source's model. Signs weren't checked, and many of the measured values were read from abstracts or from others' tables. Another 8 measured centres have no finished calculation.", "known_error": "In tests in HSE06 on a few centres, the largest coupling of the atom with the most spin changed by up to 7% in a cell twice as large (5 centres, in SiC, AlN, Si₃N₄ and HfO₂), by up to 3% with a higher cutoff and finer grids (9 centres), and by under 1% when relaxed further (10). In the first two of those tests, weaker couplings changed by up to 11% and 6%. All of those were at the Γ point. For five more centres in smaller cells of InGaZnO₄, In₂O₃ and ZnO, three of them at a mean-value point, the higher cutoff and finer grids changed none by over 4%. In narrower gaps the spin reaches further, and the errors are larger: for Se⁺ in Si, in PBEsol, 512 sites on a mesh changed the nearest Si's coupling by about 20%, and a weaker one by over a factor of two. Each PAW file was tested on a few small radicals or free ions, against all-electron X2C in PySCF in the same functional, with the coupling's operator by our own code. Each isotope below has VASP's error in a for the worst test with s-like spin, and for the worst with pure p or d spin, whose a comes from polarisation alone, where there was such a test. Those errors are percentages of the all-electron HSE06 value, and a positive one lies on the side away from zero. With p or d spin, much of r²SCAN's and PBEsol's difference from HSE06 in a is this error in the core's treatment, so b and the atoms' spins compare the functionals more fairly. The field gradients weren't tested in that way. Quadrupole couplings of B, Zn, Ga, Ge and In may be somewhat off. Searching 61 defects again, with three times the random moves, found a lower state at 7 of their 183 stable charges (4%).", "definitions": "Couplings are for H = S·A·I, with the state's whole spin S, and include the sign of the isotope's magnetic moment. The isotropic part a is the contact term. The axial part b is half of the dipolar principal value of largest size, so an axial tensor has a + 2b along its axis and a − b across it. At g = 2, 28.0 MHz splits a line by 1 mT. Vzz is the electric field gradient's principal value of largest size, and η is |Vxx − Vyy|/|Vzz|. In the methods other than HSE06, b and Vzz are from the principal values whose axes lie nearest to HSE06's. An atom's spin is the net spin, in electrons, of all the space that is nearer to it than to any other atom, so a vacancy's is shared among its neighbours. The parts by angular momentum are those within its PAW sphere, which misses much of a diffuse orbital and can take in some of a neighbour's. Places are in Å from the defect's middle. They and the axes are in the Cartesian frame of the primitive cell below. A small v is a vacancy.", "notes": ["In the search this charge was never the lowest, at any Fermi level in the gap, so it would be seen only out of equilibrium, as after light or irradiation."], "structure_in_HSE06": {"in_words": "One F lies between the sites, with 3 Ga at 1.86 to 2.34 Å and 2 N at 2.19 to 2.41 Å. One In lies on a 4-fold site of Ga, with 4 N at 2.12 to 2.14 Å and 1 F at 2.47 Å. Those two atoms are 2.47 Å apart. Of the host's other atoms, these have drawn apart: N–Ga from 1.95 to 3.08 Å.", "atoms_as_element_x_y_z_spin": ["F -0.58 -0.26 -1.06 0.07", "In 0.58 0.26 1.06 0.00", "Ga -1.38 1.39 -1.31 0.00", "Ga 0.73 -1.73 -1.49 -0.01", "N 2.35 1.25 0.44 0.00", "N 0.70 -1.77 0.46 0.00", "N 0.63 0.27 3.19 0.00", "N -1.18 1.39 0.59 0.00", "N 1.18 0.03 -2.32 0.84", "Ga -2.50 -1.54 -1.46 0.00", "N -2.72 0.30 -2.14 0.00", "N -0.94 -2.54 -2.14 0.00"]}, "spin_on_all_atoms_by_element": {"HSE06": {"F": 0.07, "Ga": -0.01, "In": 0.0, "N": 0.94}, "DD-PBE0": {"F": 0.07, "Ga": 0.0, "In": 0.0, "N": 0.93}, "r²SCAN": {"F": 0.07, "Ga": -0.01, "In": 0.0, "N": 0.94}, "PBEsol": {"F": 0.08, "Ga": 0.01, "In": 0.0, "N": 0.91}, "PBEsol on the mesh": {"F": 0.08, "Ga": 0.01, "In": 0.0, "N": 0.91}}, "isotopes": {"¹⁹F": {"I": "1/2", "γ/2π_MHz/T": 40.078, "natural_abundance_percent": 100.0, "tests_on_radicals": {"with s-like spin": {"all_electron_a_in_HSE06_MHz": 999, "VASP's_error_percent": {"HSE06": -1, "r²SCAN": 7, "PBEsol": 0}}, "with pure p spin": {"all_electron_a_in_HSE06_MHz": 153, "VASP's_error_percent": {"HSE06": 32, "r²SCAN": 205, "PBEsol": 59}}, "VASP's_error_in_b_in_HSE06_percent": 1}}, "¹¹⁵In": {"I": "9/2", "γ/2π_MHz/T": 9.386, "Q_barn": 0.77, "natural_abundance_percent": 95.71, "tests_on_radicals": {"with s-like spin": {"all_electron_a_in_HSE06_MHz": 3007, "VASP's_error_percent": {"HSE06": -3, "r²SCAN": 0, "PBEsol": 1}}, "with pure p spin": {"all_electron_a_in_HSE06_MHz": -489, "VASP's_error_percent": {"HSE06": -3, "r²SCAN": 2, "PBEsol": -2}}, "VASP's_error_in_b_in_HSE06_percent": 0}}, "¹⁴N": {"I": "1", "γ/2π_MHz/T": 3.078, "Q_barn": 0.02044, "natural_abundance_percent": 99.632, "tests_on_radicals": {"with s-like spin": {"all_electron_a_in_HSE06_MHz": 127, "VASP's_error_percent": {"HSE06": 2, "r²SCAN": 13, "PBEsol": 5}}, "with pure p spin": {"all_electron_a_in_HSE06_MHz": 26.2, "VASP's_error_percent": {"HSE06": 6, "r²SCAN": 67, "PBEsol": 22}}, "VASP's_error_in_b_in_HSE06_percent": 3}}, "⁶⁹Ga": {"I": "3/2", "γ/2π_MHz/T": 10.248, "Q_barn": 0.171, "natural_abundance_percent": 60.108, "tests_on_radicals": {"with s-like spin": {"all_electron_a_in_HSE06_MHz": 1783, "VASP's_error_percent": {"HSE06": -1, "r²SCAN": -3, "PBEsol": 0}}, "with pure p spin": {"all_electron_a_in_HSE06_MHz": -310, "VASP's_error_percent": {"HSE06": 22, "r²SCAN": 31, "PBEsol": 5}}, "VASP's_error_in_b_in_HSE06_percent": -2}}}, "about_the_shells": "No symmetry was imposed on the runs. The approximate point group has those of the crystal's operations that keep the nearby atoms within 0.07 Å (0.2 Å in a flexible network, if its bonds match), and the main spins and their couplings within 15%, in HSE06 or on a mesh if one was run. Spins and tensors are averaged over it, since the supercell and its k-point often have less symmetry than the defect. Where they split like nuclei by more than that, the group found is too low. A shell is the nuclei of one element that lie about as far from the defect's middle and whose principal values match within about 5% of the largest, by symmetry or by chance. Its values are their mean, and its place, neighbours and axis are those of one of them. Only the defect's own atoms, those with the most spin and the most strongly coupled are given, and none that lies nearly as close to the defect's image in the next cell. The values are for one frozen structure, whose spin can be gathered on fewer atoms than ESR finds. A real centre that hops or tunnels between like distortions shows their average, and one on another of the host's sites may differ.", "approximate_point_group": "C1", "shells": [{"nucleus": "¹⁹F", "count": 1, "role": "the defect's own", "place_Å": "-0.58 -0.26 -1.06", "from_the_nearest_atom_with_the_most_spin_Å": 2.19, "neighbours": "2 Ga at 1.86 to 2.01 Å", "spin_on_each_atom": {"HSE06": 0.067, "DD-PBE0": 0.07, "r²SCAN": 0.071, "PBEsol": 0.082, "PBEsol on the mesh": 0.083}, "spin_in_its_sphere_in_HSE06": {"s": 0.003, "p": 0.057}, "isotropic_a_MHz": {"HSE06": 274, "DD-PBE0": 259, "r²SCAN": 280, "PBEsol": 204, "PBEsol on the mesh": 206}, "core's_part_of_a_in_HSE06_MHz": -87.6, "axial_b_MHz": {"HSE06": 132, "DD-PBE0": 137, "r²SCAN": 139, "PBEsol": 154, "PBEsol on the mesh": 155}, "principal_values_in_HSE06_MHz": [538, 142, 141], "axis_of_b_in_HSE06": "0.74 0.26 -0.62"}, {"nucleus": "¹¹⁵In", "count": 1, "role": "the defect's own", "place_Å": "0.58 0.26 1.06", "from_the_nearest_atom_with_the_most_spin_Å": 3.44, "neighbours": "4 N at 2.12 to 2.14 Å", "spin_on_each_atom": {"HSE06": 0.0, "DD-PBE0": 0.0, "r²SCAN": 0.0, "PBEsol": 0.0, "PBEsol on the mesh": 0.0}, "isotropic_a_MHz": {"HSE06": -1.33, "DD-PBE0": -1.27, "r²SCAN": -0.71, "PBEsol": -1.14, "PBEsol on the mesh": -1.34}, "axial_b_MHz": {"HSE06": 0.34, "DD-PBE0": 0.33, "r²SCAN": 0.32, "PBEsol": 0.22, "PBEsol on the mesh": 0.22}, "principal_values_in_HSE06_MHz": [-1.69, -1.66, -0.64], "axis_of_b_in_HSE06": "-0.32 0.05 0.95", "quadrupole_coupling_eQVzz/h_MHz": {"HSE06": 85.7, "DD-PBE0": 84.4, "r²SCAN": 83.7, "PBEsol": 80.2, "PBEsol on the mesh": 80.6}, "η_in_HSE06": 0.97}, {"nucleus": "¹⁴N", "count": 1, "role": "the one with the most spin in HSE06", "place_Å": "1.18 0.03 -2.32", "neighbours": "3 Ga at 1.90 to 1.99 Å and 1 F at 2.19 Å", "spin_on_each_atom": {"HSE06": 0.843, "DD-PBE0": 0.827, "r²SCAN": 0.826, "PBEsol": 0.75, "PBEsol on the mesh": 0.752}, "spin_in_its_sphere_in_HSE06": {"s": 0.022, "p": 0.556}, "isotropic_a_MHz": {"HSE06": 32.9, "DD-PBE0": 30.4, "r²SCAN": 60.0, "PBEsol": 24.9, "PBEsol on the mesh": 24.8}, "core's_part_of_a_in_HSE06_MHz": -40.8, "axial_b_MHz": {"HSE06": 39.9, "DD-PBE0": 39.5, "r²SCAN": 39.8, "PBEsol": 35.4, "PBEsol on the mesh": 35.5}, "principal_values_in_HSE06_MHz": [113, -7.1, -6.86], "axis_of_b_in_HSE06": "0.87 -0.25 -0.43", "quadrupole_coupling_eQVzz/h_MHz": {"HSE06": 4.19, "DD-PBE0": 4.1, "r²SCAN": 3.99, "PBEsol": 3.49, "PBEsol on the mesh": 3.49}, "η_in_HSE06": 0.21}, {"nucleus": "⁶⁹Ga", "count": 1, "place_Å": "2.40 1.23 -1.48", "from_the_nearest_atom_with_the_most_spin_Å": 1.9, "neighbours": "4 N at 1.90 to 1.93 Å", "spin_on_each_atom": {"HSE06": -0.005, "DD-PBE0": -0.004, "r²SCAN": -0.006, "PBEsol": -0.002, "PBEsol on the mesh": -0.002}, "spin_in_its_sphere_in_HSE06": {"s": -0.006, "p": -0.012, "d": 0.01}, "isotropic_a_MHz": {"HSE06": -107, "DD-PBE0": -102, "r²SCAN": -110, "PBEsol": -93.8, "PBEsol on the mesh": -93.3}, "axial_b_MHz": {"HSE06": 1.63, "DD-PBE0": 1.56, "r²SCAN": 1.63, "PBEsol": 1.62, "PBEsol on the mesh": 1.64}, "principal_values_in_HSE06_MHz": [-110, -107, -103], "quadrupole_coupling_eQVzz/h_MHz": {"HSE06": 15.1, "DD-PBE0": 15.0, "r²SCAN": 14.5, "PBEsol": 14.5, "PBEsol on the mesh": 14.6}, "η_in_HSE06": 0.93}, {"nucleus": "⁶⁹Ga", "count": 1, "place_Å": "0.70 0.24 -4.16", "from_the_nearest_atom_with_the_most_spin_Å": 1.91, "neighbours": "4 N at 1.91 to 1.94 Å", "spin_on_each_atom": {"HSE06": 0.0, "DD-PBE0": 0.001, "r²SCAN": -0.002, "PBEsol": 0.003, "PBEsol on the mesh": 0.003}, "spin_in_its_sphere_in_HSE06": {"s": -0.006, "p": -0.011, "d": 0.012}, "isotropic_a_MHz": {"HSE06": -97.6, "DD-PBE0": -93.3, "r²SCAN": -102, "PBEsol": -85.3, "PBEsol on the mesh": -85.5}, "axial_b_MHz": {"HSE06": 4.19, "DD-PBE0": 4.22, "r²SCAN": 4.26, "PBEsol": 4.49, "PBEsol on the mesh": 4.48}, "principal_values_in_HSE06_MHz": [-104, -99.2, -89.2], "axis_of_b_in_HSE06": "0.81 -0.41 0.42", "quadrupole_coupling_eQVzz/h_MHz": {"HSE06": 14.7, "DD-PBE0": 14.5, "r²SCAN": 13.9, "PBEsol": 13.4, "PBEsol on the mesh": 13.6}, "η_in_HSE06": 0.3}, {"nucleus": "⁶⁹Ga", "count": 1, "place_Å": "0.73 -1.73 -1.49", "from_the_nearest_atom_with_the_most_spin_Å": 1.99, "neighbours": "4 N at 1.93 to 1.99 Å and 1 F at 2.01 Å", "spin_on_each_atom": {"HSE06": -0.008, "DD-PBE0": -0.007, "r²SCAN": -0.008, "PBEsol": -0.006, "PBEsol on the mesh": -0.006}, "spin_in_its_sphere_in_HSE06": {"s": -0.003, "p": -0.008, "d": 0.001}, "isotropic_a_MHz": {"HSE06": -58.3, "DD-PBE0": -54.9, "r²SCAN": -56.4, "PBEsol": -51.5, "PBEsol on the mesh": -51.5}, "axial_b_MHz": {"HSE06": -1.45, "DD-PBE0": -1.25, "r²SCAN": -1.82, "PBEsol": -0.91, "PBEsol on the mesh": -0.87}, "principal_values_in_HSE06_MHz": [-61.2, -57.0, -56.6], "axis_of_b_in_HSE06": "0.27 0.88 -0.38", "quadrupole_coupling_eQVzz/h_MHz": {"HSE06": -17.0, "DD-PBE0": -16.8, "r²SCAN": -16.4, "PBEsol": -16.1, "PBEsol on the mesh": -16.0}, "η_in_HSE06": 0.77}, {"nucleus": "⁶⁹Ga", "count": 1, "place_Å": "5.49 1.19 -1.46", "from_the_nearest_atom_with_the_most_spin_Å": 4.54, "neighbours": "4 N at 1.93 to 1.95 Å", "spin_on_each_atom": {"HSE06": 0.005, "DD-PBE0": 0.005, "r²SCAN": 0.006, "PBEsol": 0.007, "PBEsol on the mesh": 0.007}, "spin_in_its_sphere_in_HSE06": {"s": 0.001, "p": 0.004, "d": 0.001}, "isotropic_a_MHz": {"HSE06": 16.4, "DD-PBE0": 17.2, "r²SCAN": 18.6, "PBEsol": 19.0, "PBEsol on the mesh": 18.7}, "axial_b_MHz": {"HSE06": 3.12, "DD-PBE0": 3.33, "r²SCAN": 3.57, "PBEsol": 4.26, "PBEsol on the mesh": 4.34}, "principal_values_in_HSE06_MHz": [22.6, 13.3, 13.2], "axis_of_b_in_HSE06": "0.75 0.55 0.37", "quadrupole_coupling_eQVzz/h_MHz": {"HSE06": 3.99, "DD-PBE0": 3.91, "r²SCAN": 3.84, "PBEsol": 3.47, "PBEsol on the mesh": 3.57}, "η_in_HSE06": 0.3}, {"nucleus": "¹⁴N", "count": 1, "place_Å": "3.94 0.25 -2.12", "from_the_nearest_atom_with_the_most_spin_Å": 2.77, "neighbours": "4 Ga at 1.93 to 1.95 Å", "spin_on_each_atom": {"HSE06": 0.046, "DD-PBE0": 0.049, "r²SCAN": 0.052, "PBEsol": 0.063, "PBEsol on the mesh": 0.062}, "spin_in_its_sphere_in_HSE06": {"s": 0.004, "p": 0.033}, "isotropic_a_MHz": {"HSE06": 8.85, "DD-PBE0": 8.61, "r²SCAN": 9.95, "PBEsol": 8.1, "PBEsol on the mesh": 8.12}, "core's_part_of_a_in_HSE06_MHz": -2.38, "axial_b_MHz": {"HSE06": 2.59, "DD-PBE0": 2.73, "r²SCAN": 2.9, "PBEsol": 3.35, "PBEsol on the mesh": 3.29}, "principal_values_in_HSE06_MHz": [14.0, 6.28, 6.24], "axis_of_b_in_HSE06": "1.00 -0.04 0.06", "quadrupole_coupling_eQVzz/h_MHz": {"HSE06": -0.37, "DD-PBE0": -0.34, "r²SCAN": -0.34, "PBEsol": -0.23, "PBEsol on the mesh": -0.23}, "η_in_HSE06": 0.22}], "agreement_between_methods": {"about": "Each is against HSE06. The overlap is 1 − Σ|s − s′|/Σ(|s| + |s′|) over all atoms, and is 1 where their spins are the same. The counts and the mean are over the shells above that have a principal value of 5 MHz or more in HSE06, and the mean is of the changes' sizes, in the principal value whose axis lies nearest to that of HSE06's largest.", "DD-PBE0": {"overlap_of_the_atoms'_spins": 0.99, "shells_with_the_same_sign_of_a": "7 of 7", "same_strongest_shell": true, "mean_change_in_the_largest_principal_value_percent": 3}, "r²SCAN": {"overlap_of_the_atoms'_spins": 0.98, "shells_with_the_same_sign_of_a": "7 of 7", "same_strongest_shell": true, "mean_change_in_the_largest_principal_value_percent": 9}, "PBEsol": {"overlap_of_the_atoms'_spins": 0.91, "shells_with_the_same_sign_of_a": "7 of 7", "same_strongest_shell": true, "mean_change_in_the_largest_principal_value_percent": 12}}, "host_crystal": {"space_group": "P6_3mc", "primitive_cell_Å": ["3.1839 0.0000 0.0000", "-1.5920 2.7574 0.0000", "0.0000 0.0000 5.1846"], "supercell_matrix": [[3, -1, 1], [-2, -3, 2], [1, -2, -2]], "nearest_image_Å": 12.6}, "run_times": ["a rough start in PBEsol or PBEsol+U, an HSE06 relaxation, and the couplings in HSE06 and then in the three other methods, and in PBEsol on a mesh, in VASP (157 atoms): 8,575 s on 32 vCPUs (Intel Xeon)."]}